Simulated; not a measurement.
{"film": "amorphous In–Zn oxide (In:Zn = 1:3)", "defect": "one added H", "method": "Plane-wave PAW DFT in VASP 6.6.1, with the potentials In_d, Ga_d_GW, Zn, O and H, at 450 eV, in a periodic amorphous cell of about 72 metal atoms, made self-consistent at the one k-point (¼, ¼, ¼). Each run begins with a rough one in PBEsol, which in a charged cell gives a BRMIX warning, as it starts from neutral atoms. Every run is a single point at a structure that r²SCAN relaxed in our DFT code, in a cell that a learned potential had quenched. A defect's structure is a minimum from a search about one site. It needn't be the lowest there, nor its charge the stable one. The cell has one defect for about 100 O, and a uniform background cancels any charge. Its O are matched to the perfect film's by the least movement, which also names any vacant site, and a distance from the defect is from the nearest of that site and its H. r²SCAN and LAK are meta-GGAs, and HSE06 is a screened hybrid. A shift is a core electron's binding energy, as XPS sees it, less its element's mean in the perfect cell. An initial-state shift has no hole, and is that of the depth of r²SCAN's 1s level, for the metals too. A shift with the hole comes from the cost in total energy of taking an electron from one atom's O 1s, In 3d, Ga 2p or Zn 2p shell and out of the cell, while the valence electrons relax, without spin, and the atoms and the other core electrons are held. That cost less the 1s level's depth is set against its mean over eight O, or two atoms of that metal, drawn at random from the perfect cell, and the difference is added to the initial-state shift. A defect's cell is aligned with the perfect one on the levels of the half of the atoms that lie furthest from the defect. The atoms described are any hydroxyl's O, the nearest metal to any H on metal and, where electrons are trapped, the nearby metal or pair of metals whose spheres gain most s electrons in r²SCAN. Beside an H, those must also match the metals that hold the electrons in our DFT code. If that leaves no O or no metal, the most changed one is added, which is that within 4 Å whose 1s level the defect moves most, up or down. In, Ga and Zn count as bonded to O within 2.65, 2.35 and 2.5 Å, and to H within 2.45, 2.2 and 2.25, and H to O within 1.3.", "film's_making": "The film is modelled by 7 cubic, periodic and stoichiometric cells of 153 atoms, with no surface and no hydrogen of their own. A learned potential cooled each from a melt, at 30 K/ps from 1,900 to 700 K, at no pressure. Most compositions were cooled more slowly, but those like this one then tend to crystallise. 3 more of this film's cells were dropped for beginning to crystallise. r²SCAN relaxed the cells to zero pressure, though a cube keeps a shear stress of about 1 GPa, and aged them: it put a vacancy (neutral, and +2) or a proton at each O, or a hydride beside each metal atom, relaxed, undid that and relaxed again, and kept any form that was over 0.04 eV lower with no O–O or metal–metal bond. A wider search can still find lower ones. A sputtered or ALD film isn't made so, and its structure may differ.", "known_errors": "An initial-state shift can have the wrong sign beside a defect: in our first 450 or so defects, r²SCAN's hole added 0.4 to 1.0 eV at a hydroxyl, and took 0.3 to 1.0 eV from a metal with trapped electrons, 0.2 ± 0.1 from a hydride's metal and 0.1 ± 0.2 from an O beside a vacancy. Beside a charged defect that was alone, with no free carriers, the shifts would be roughly 0.2 eV higher for each positive charge and lower for each negative one, which can be 100% of them, and that isn't added. The few drawn atoms leave the zero of the shifts with a hole unsure by about 0.04 eV, or 8% of a shift of 0.5 eV. In five defects' cells, a cutoff of 600 eV or four k-points moved r²SCAN's shifts by at most 0.01 eV, or 2% of their mean size. Between gases, such shifts were within about 5% of those of PySCF with all electrons, though each metal had only two or three gases. No larger cell was tried, and no second code has repeated a film.", "lab_check": "Against hydroxyls' measured O 1s shifts in eight crystalline hydroxides and oxyhydroxides, r²SCAN's were 14% (0.16 eV) off on average, mostly too small, which passes our bar of 25%. LAK's and HSE06's were 12% off. In amorphous InGaZnO₄, ZnGa₂O₄ and ZnAl₂O₄, seven separations of O 1s from a metal's line, less the same in that metal's own oxide, were 92% (0.23 eV) off in r²SCAN, which misses that bar, though the sources themselves scatter by 0.1 to 0.3 eV. The shifts of metal–metal bonds in GaSe and InSe had the right sign and were 33% too small, but are too few for a test. No shift at a vacancy or a hydride was checked.", "series": "XPS shifts: added H atoms in amorphous In–Zn oxide (In:Zn = 1:3)", "cell": {"name": "cell 3, site 77", "atoms_with_no_defect": "In18 Zn54 O81", "side_Å": 12.39, "film's_density_g/cm³": 6.03}, "charge": "−1", "hydrogen_is": "H on metal", "atoms_within_4_Å_of_the_defect_or_described_below,_by_their_numbers_in_this_cell,_xyz_in_Å": "H 153: 0.00 0.00 0.00; Zn 52: 1.60 0.06 -0.15; Zn 36: -0.33 -0.12 -1.89; O 78: -2.35 0.02 -1.28; O 142: -0.53 1.95 -1.79; O 151: -0.29 -2.15 -1.67; In 2: -2.60 -0.33 0.83; O 92: 0.30 0.01 2.74; Zn 35: -1.08 2.64 0.05; Zn 49: 1.26 1.58 2.04; O 107: 2.34 -1.65 0.44; O 77: 2.10 0.78 -1.91; Zn 62: 1.29 -1.64 2.16; O 119: -2.23 1.68 1.31; O 79: 2.76 1.25 0.83; Zn 18: -1.01 -3.01 -0.05; Zn 22: 1.46 -2.67 -0.91; O 147: 0.31 3.15 1.29; O 122: 0.00 -3.01 1.70; Zn 40: -1.37 1.09 3.00; O 96: -2.65 -2.36 0.77; Zn 39: 1.19 2.82 -2.09; O 149: -2.42 -0.62 3.00; In 16: -2.65 1.89 -2.26; O 124: -0.02 -0.46 -3.94", "about_this_form": ["This form came from a search for H on metal, which usually isn't the lowest at this charge: in r²SCAN a hydroxyl beside a metal–metal bond is often lower.", "The film doesn't go back once this defect is undone, so its changes include a lasting rearrangement."], "atoms": [{"line": "O 1s of atom 92", "is": "the most changed O within 4 Å", "neighbours_(and_how_many_O_each_metal_has)": "Zn at 1.97 Å (4 O), Zn at 2.01 Å (4 O), Zn at 2.01 Å (4 O), Zn at 2.07 Å (4 O)", "from_the_defect_Å": 2.76, "in_the_perfect_film": "Zn at 1.99 Å (4 O), Zn at 2.02 Å (4 O), Zn at 2.13 Å (4 O), In at 2.22 Å (6 O)", "moved_from_there_Å": 1.52, "initial-state_shift_in_r²SCAN_eV": -0.4, "of_which_the_change_from_the_perfect_film_eV": -0.51, "shift_with_the_hole_eV": {"r²SCAN": -0.47, "LAK": -0.49, "HSE06": -0.48}}, {"line": "Zn 2p of atom 52", "is": "the nearest metal to an H on metal", "neighbours": "O at 1.93, 1.95 and 1.97 Å; H at 1.61 Å; nearest metal Zn at 2.60 Å", "from_the_defect_Å": 1.61, "in_the_perfect_film": "O at 1.92, 1.93, 1.95 and 1.99 Å; nearest metal Zn at 2.63 Å", "moved_from_there_Å": 0.18, "initial-state_shift_in_r²SCAN_eV": 0.65, "of_which_the_change_from_the_perfect_film_eV": 0.63, "shift_with_the_hole_eV": {"r²SCAN": 0.09, "LAK": 0.01, "HSE06": 0.05}}], "other_atoms_within_4_Å": {"columns": "the atom (and its neighbours), its distance from the defect in Å, its initial-state shift in r²SCAN, and the change in that from the perfect film, in eV", "rows": ["Zn 36 (4 O and 1 H, was 5 O) 1.92 0.35 0.15", "O 78 (In2Zn2) 2.67 0.38 0.11", "O 142 (InZn3) 2.70 0.14 0.02", "O 151 (InZn3) 2.74 -0.08 0.01", "In 2 (5 O, was 6 O) 2.75 0.07 0.08", "Zn 35 (4 O) 2.85 0.29 0.06", "Zn 49 (4 O) 2.87 -0.02 -0.06", "O 107 (InZn3) 2.90 0.07 0.15", "O 77 (In2Zn2) 2.94 -0.25 -0.18", "Zn 62 (4 O) 3.00 -0.39 -0.18", "O 119 (InZn3) 3.09 0.21 0.11", "O 79 (In2Zn2) 3.14 -0.51 0.10", "Zn 18 (4 O, was 5 O) 3.18 -0.20 0.08", "Zn 22 (4 O) 3.18 -0.07 0.14", "O 147 (Zn4) 3.42 0.45 -0.04", "O 122 (Zn4) 3.46 -0.42 0.12", "Zn 40 (4 O) 3.47 0.14 -0.17", "O 96 (InZn3) 3.63 -0.17 0.01", "Zn 39 (5 O, was 4 O) 3.70 0.05 0.00", "O 149 (InZn3, was InZn4) 3.90 -0.25 -0.19", "In 16 (5 O) 3.96 0.49 0.06", "O 124 (InZn3) 3.96 0.54 -0.05"]}, "initial-state_shifts_in_r²SCAN_of_the_cell's_81_O": {"mean_change_from_the_perfect_film_of_the_13_within_4_Å_eV": -0.03, "greatest_eV": {"here": 0.62, "at_the_same_sites_in_the_perfect_film": 0.59}, "number_over_+0.8_eV": {"here": 0, "at_the_same_sites_in_the_perfect_film": 0}}, "rough_addition_to_the_shifts_beside_the_defect_if_it_were_alone,_with_no_background_or_free_carriers,_as_a_point_charge_in_the_film's_calculated_static_permittivity_eV": -0.2, "mean_seconds_for_one_hole_on_16_vCPUs,_with_the_last_two_starting_from_r²SCAN's_orbitals": {"the start in PBEsol": 148, "r²SCAN": 258, "LAK": 424, "HSE06": 1864}, "run_times": ["r²SCAN ground state, with core levels and field gradients, in VASP, 2 runs (153 to 154 atoms): 362 to 531 s each on 16 vCPUs (AMD EPYC, Intel Xeon).", "single points with a core hole in r²SCAN, then LAK, then HSE06, in VASP, 2 runs (154 atoms): 2,359 to 3,030 s each on 16 vCPUs (Intel Xeon).", "LAK ground state, with core levels and field gradients, in VASP (154 atoms): 642 s on 16 vCPUs (AMD EPYC).", "HSE06 ground state, with core levels and field gradients, in VASP (154 atoms): 2,634 s on 16 vCPUs (AMD EPYC)."]}